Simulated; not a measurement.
{"formula": "Sc2O3", "space_group": "Pna2_1", "property": "band gap", "method": {"name": "HSE06, without phonons or spin–orbit coupling, but for the values that name the coupling", "program": "dft", "known_error": "In our tests on crystals other than halides to which it gave 4 to 6 eV, HSE06 missed 14 measured band gaps by 0.4 eV on average, nearly always too narrow, and 28 edges of absorption by as much, either way."}, "notes": ["HSE06's band edges were sought on its k-mesh, at points where the ground state's bands lie at or near their edges, and where its own levels pointed to a narrower gap. So a place that symmetry doesn't fix is usually taken from those bands, and is only rough.", "Coordinates of k are in the reciprocal axes of the conventional cell."], "caution": "The crystal's structure or ground state is in some doubt; see the notes after the results.", "structure": {"cell": {"a": 5.404, "b": 9.173, "c": 9.941}, "sites": [["Sc", "4a", 0.182, 0.0335, 0], ["Sc", "4a", 0.1862, 0.6608, 0.008], ["Sc", "4a", 0.1921, 0.3461, 0.7824], ["Sc", "4a", 0.1991, 0.3581, 0.201], ["O", "4a", 0.0128, 0.8281, 0.128], ["O", "4a", 0.0199, 0.4832, 0.632], ["O", "4a", 0.0442, 0.1754, 0.1428], ["O", "4a", 0.1518, 0.6658, 0.3685], ["O", "4a", 0.1546, 0.9919, 0.4095], ["O", "4a", 0.1576, 0.3394, 0.4005]], "relaxed_in": "r²SCAN", "starting_structure": "a calculated one from the Alexandria database"}, "values": {"band_gap_eV": 5.99, "gap_type": "indirect", "valence_top_at": "Γ", "conduction_bottom_at": "near k = (0.5, 0.5, 0.33)", "least_direct_gap_eV": 6.04, "least_direct_gap_at": "Γ", "band_gap_with_spin_orbit_eV": 5.99}, "measured": ["Measured on Sc2O3 (Ia-3): band gap 5.7 eV.", "Measured on Sc2O3 (Ia-3): band gap 6.0 eV (approximate)."], "ground_state": {"method": "r²SCAN", "program": "dft", "energy_above_hull_meV_per_atom": 95, "band_gap_eV": 4.74, "magnetic_order": "none"}, "notes_on_the_results": {"notes": ["Spin–orbit coupling doesn't change the gap in r²SCAN on this structure, and so is taken not to change HSE06's.", "The remaining notes are on the crystal's structure and ground state.", "The crystal lies 95 meV per atom above another structure of this formula, a measured one (COD 4501808) in space group Ia-3."]}, "run_times": {"this_property": ["HSE06 single point with band energies (40 atoms, 12 k-points, bands at 6 k-points): 1.9 min on 16 vCPUs (Intel Xeon).", "r²SCAN+SOC single point with band energies (40 atoms, 24 k-points, with a search for the band edges over many further k-points): 4.1 min on 16 vCPUs (AMD EPYC).", "Together these used 96 vCPU-minutes.", "Of these, the runs added for a study of the band edges with spin–orbit coupling (methods run: r²SCAN+SOC) used 65 vCPU-minutes.", "A calculation may also rest on runs that weren't added for it."]}}